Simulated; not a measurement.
{"formula": "Ca3Ge2As4", "space_group": "P2_1/c", "property": "point defect", "of": {"defect": "Si on As's site", "site": ["As", "4e", 0.4857, 0.1954, 0.7684]}, "method": {"name": "HSE06 supercell at one k-point, with the atoms held where r²SCAN left them after a search in PBEsol, and corrected for its size", "program": "VASP 6.6.1, with our DFT code for the band gap and the permittivities, and pydefect 0.10.1 for the correction"}, "notes": ["Only the nearest neighbours are listed, so longer bonds may be left out."], "values": {"host_band_gap_eV": 1.22, "stable_charges": [0, -1], "transition_levels": [{"charges": "0/-1", "above_valence_band_eV": 0.29, "below_conduction_band_eV": 0.93}]}, "structure": {"cell": {"a": 7.311, "b": 17.932, "c": 7.271, "beta": 111.66}, "sites": [["Ca", "4e", 0.2176, 0.1833, 0.0127], ["Ca", "4e", 0.2556, 0.0583, 0.5115], ["Ca", "4e", 0.2627, 0.5616, 0.5022], ["Ge", "4e", 0.2096, 0.6271, 0.0311], ["Ge", "4e", 0.3185, 0.7409, 0.9205], ["As", "4e", 0.0027, 0.5595, 0.7453], ["As", "4e", 0.03, 0.6862, 0.2238], ["As", "4e", 0.4857, 0.1954, 0.7684], ["As", "4e", 0.4946, 0.0659, 0.2526]], "relaxed_in": "r²SCAN", "starting_structure": "a measured one from the Crystallography Open Database"}, "ground_state": {"method": "r²SCAN", "program": "our DFT code", "energy_above_hull_meV_per_atom": 0, "magnetic_order": "none"}, "notes_on_the_results": {"notes": ["Charges from +1 to −1 were calculated, in a supercell of 108 atoms whose images lie 12.1 Å apart. There, at one mean-value k-point, away from Γ, VASP relaxed ten defect structures with PBEsol, and then, with r²SCAN, the best at each charge that the defect held. A relaxation stops, often at its first step in the second functional, once it is predicted to gain under 4 meV more in the first or 8 meV in the second, and that gain is counted. One that runs out of steps may have up to 50 meV left. The size correction (after Kumagai and Oba) uses a static permittivity of 16.3 to 17.7 by axis. Of three sites it is on the one that is lowest at a charge of −1, by 0.04 and 0.69 eV in PBEsol. Its other charges were started only there, and on another site its levels may differ. Of the four sites that As has, only three were calculated.", "VASP then ran HSE06 on three of the defect's structures and on the perfect cell, with the atoms held. Those are the states that were stable in r²SCAN or might become so, and the hybrid hasn't tested any other charge. The valence-band top is the perfect cell's highest level, moved by r²SCAN's step from its k-point to the true top, and the gap of 1.2 eV is HSE06's by our DFT code.", "As the Fermi level rises through the gap, the defect's charge goes from 0 to −1. (0/−1) lies 0.29 eV above the valence-band top and 0.93 eV below the conduction-band bottom. No positive state was found to be stable in the gap.", "Counting from the valence-band top, the study from r²SCAN's energies, in the same gap, has (0/−1) at 0.27 eV.", "At a charge of −1, it has 2 Ge at 2.39 Å, where As had 2 Ge at 2.46 Å. At a charge of 0, with one unpaired electron and 50% of the atoms' spin on one Si, it has 2 Ge at 2.42 Å, where As had 2 Ge at 2.46 Å.", "The remaining notes are on the crystal's structure and ground state.", "At its size, the gap in r²SCAN is typically 20 to 40% too narrow, by our tests, and can be under half the real one."], "on_the_method": {"known_error": "Only two deep acceptors' levels were checked, which were 0.06 and 0.13 eV deeper than measured."}}, "run_times": {"this_property": ["Our DFT code, r²SCAN single point (36 atoms, 12 k-points): 30 s on 4 vCPUs (AMD EPYC).", "Our DFT code, HSE06 single point with band energies (36 atoms, 10 k-points, bands at 2 k-points): 5.3 min on 32 vCPUs (Intel Xeon).", "Our DFT code, r²SCAN single point with band energies (36 atoms, 24 k-points, bands at 4 k-points): 18 s on 16 vCPUs (AMD EPYC).", "Our DFT code, r²SCAN DFPT Γ-point phonons, permittivity and Born charges with their ground state (36 atoms, 24 k-points, 50-point k-mesh for the density and further k-points of its own for the field's response): 17 min on 16 vCPUs (Intel Xeon).", "pydefect, finite-size charge corrections, 39 runs: 2 to 6 s each on 4 vCPUs, summing to 2.6 min.", "Its runs, timed or not, include those on the perfect crystal, and the semilocal search for the defect's structures."]}}